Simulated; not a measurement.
{"property": "formation energy and charge levels of a defect in a 2D semiconductor or insulator", "host": "monolayer WSe₂ (2H) under 4% biaxial tension", "formula": "WSe2", "defect": "a vacancy on a site of Se", "symbol": "v_Se", "series": ["Atoms on a site of Se, in monolayer WSe₂ under 4% biaxial tension, with what is put in changing", "v_Se in monolayer WSe₂, with the biaxial strain changing"], "method": "Plane-wave PAW DFT in our DFT code, on a free-standing monolayer that repeats only in its plane, with no symmetry and no vibrations. r²SCAN+rVV10 made 68 rough relaxations in a cell of 48 sites at one k-point, from different sites, remade bonds, random moves and net spins, and from the lowest neutral shapes among 120 relaxations in the learned potential PET-MAD and in another. r²SCAN+rVV10 relaxed the lowest few at each charge in the main cell of 108 sites at Γ, and HSE06, which has no dispersion here, relaxed the lowest few of those, and each charge's shape at the next. r²SCAN+rVV10 also tried HSE06's lowest. rev-vdW-DF2 relaxed only r²SCAN+rVV10's lowest, or failing that HSE06's. Each of these three functionals has its own lattice, which is strained and held. Forces were brought under 0.025 eV/Å. The charges from −2 to +2 were tried. The screened hybrid is a single point on HSE06's structure. It is r²SCAN with a share of exact exchange that follows the sheet's calculated screening, from 6% at short range to 100% at long range. Spin–orbit coupling is only in the values that name it, which are single points with any moment along the normal. Each listed charge's lowest state in the main cell was tested by our DFT code's search for lower electronic states. A charged cell is corrected to a lone defect by our own form of the dielectric-slab correction (after Komsa and others, Phys. Rev. X 4, 031044), with r²SCAN+rVV10's static polarisabilities and the far atoms' potentials.", "lab_check_and_known_error": "This kind missed its lab check for levels, sites and ionisation energies, and passed it for the type of doping. The levels were measured by tunnelling in Mo and W dichalcogenides on substrates, while these sheets are free, and are themselves uncertain by 0.1 to 0.35 eV. With spin–orbit shifts added, HSE06's one-electron levels missed 21 measured depths by 0.30 eV on average (14% of the gap, against a mark of 10%), mostly by being shallower, and ordered 87% of clearly different pairs rightly. Its charge transition levels missed 12 by 0.29 eV (15%), the screened hybrid's by 0.27 (14%), and both ordered only 55% rightly. HSE06 had the measured type of doping in 24 of 26 cases, and the site, shape or spin in 10 of 14, some of them measured on thicker crystals, and two hosts' ionisation energies missed by 3% on average. Before doubtful measurements were set aside those were 25 of 29, 10 of 15 and, for three hosts, 6%. No formation energy was checked against a measurement. In r²SCAN+rVV10, and mostly in Mo and W dichalcogenides, a cell about twice as large moved formation energies and levels by 0.02 eV on average (under 1% of the mean energy or gap), though a shallow carrier's can move by 0.2. In that functional VASP repeated 49 formation energies to 0.02 eV on average (0.7% of their mean size), and 99 levels to under 0.01 eV (0.3% of the gap). In 59 cases from across this kind, a search with three times the starts found an HSE06 state that was over 0.1 eV lower (4% of a typical gap) at 10 of 195 charges, by up to 0.85 eV, though at none in a Mo or W dichalcogenide.", "definitions": "A defect counts as named while its guests stay near their sites and no other atom leaves its own by most of a bond. Other defects of the same atoms, such as swaps, weren't searched in full. Charge transition levels are thermodynamic, between the lowest shapes and spins found at each charge, and include the weakly screened energy of charging a sheet in vacuum. Of the band gaps, only the screened hybrid's and G₀W₀'s have that energy too, so a level just beyond another method's edge (a negative depth) can be inside a free sheet's gap. The screened hybrid's depths can be a few tenths of an eV too large, as its gap is mostly wider than G₀W₀'s and lacks spin–orbit coupling. A substrate or a dielectric would narrow the gap, and make donors and acceptors shallower. A carrier spreads over the cell if its mean weight on the outer half of the atoms is over 60% of that on all. A charge that is only such a carrier isn't counted, and a method that doesn't hold a charge has no value for its levels. A defect that is positive at mid-gap acts as a donor, and one that is negative as an acceptor, while a neutral one may still be a deep trap. There two charges are given where a level lies within 0.1 eV, and a neutral defect's spread carrier counts as given up. The screening length is 2π times the in-plane polarisability. One-electron levels are Kohn–Sham eigenvalues above that method's valence band, aligned by the far atoms with no charge correction. They're among the ten bands on either side of the last filled one, less those that spread over the cell. Without spin or spin–orbit coupling each holds two electrons. HSE06's solid reservoirs have r²SCAN+rVV10's cells, which are scaled to its own minimum unless they hold layers, chains or molecules. In a limit that is rich in one of the host's elements, the monolayer sets the other's, and no further compound is considered. A method in which the monolayer is unstable against its elements has no such limits. Heights count from the bent sheet, and nearest atoms are in Å from the defect's middle, with z along the normal. Moments are Hirshfeld's. A small v is a vacancy.", "notes": ["v_Se(-1) has opposed moments in HSE06, which favours them, so it may be a broken-symmetry stand-in for the true spin state. Its largest moment is 0.7 μB there, and 0.6 in r²SCAN+rVV10.", "In r²SCAN+rVV10 the level to the charge +2 lies well inside the valence band, and isn't listed.", "At the charge +1, r²SCAN+rVV10 didn't hold a further hole at the defect.", "In HSE06 the level to the charge -2 lies well inside the conduction band, and isn't listed.", "In HSE06 the charge -1 is stable over less than 0.15 eV, which is within the method's error."], "host_values": {"lattice_constants_Å": {"HSE06": [3.419], "r²SCAN+rVV10": [3.431], "rev-vdW-DF2": [3.437]}, "bonds_in_HSE06_Å": {"W–Se": [2.55]}, "band_gap_eV": {"HSE06": 1.49, "screened hybrid": 1.95, "r²SCAN+rVV10": 1.12, "rev-vdW-DF2": 1.09, "r²SCAN+rVV10 with spin–orbit coupling": 0.96}, "valence_band_from_the_vacuum_eV": {"HSE06": -5.59, "screened hybrid": -5.85, "r²SCAN+rVV10": -5.4, "rev-vdW-DF2": -5.42, "r²SCAN+rVV10 with spin–orbit coupling": -5.26}, "static_screening_length_in_r²SCAN+rVV10_Å": 47.7, "formation_energy_eV_per_formula_unit": {"HSE06": -1.8, "r²SCAN+rVV10": -1.48, "rev-vdW-DF2": -1.35}}, "formation_energy_when_neutral_eV": {"from solid Se (P3_121)": {"HSE06": 3.65, "r²SCAN+rVV10": 3.63, "rev-vdW-DF2": 3.35}, "W-rich": {"HSE06": 2.75, "r²SCAN+rVV10": 2.89, "rev-vdW-DF2": 2.68}, "Se-rich": {"HSE06": 3.65, "r²SCAN+rVV10": 3.63, "rev-vdW-DF2": 3.35}}, "charge_with_the_Fermi_level_at_mid_gap": {"HSE06": "0", "screened hybrid": "0", "r²SCAN+rVV10": "0", "rev-vdW-DF2": "0"}, "charges_stable_within_the_gap": {"HSE06": [0, -1], "screened hybrid": [0, -1]}, "charge_transition_levels": [{"transition": "(0/-1)", "from_the_vacuum_eV": {"HSE06": -4.14, "screened hybrid": -4.15, "r²SCAN+rVV10": -4.15, "rev-vdW-DF2": -4.09, "r²SCAN+rVV10 with spin–orbit coupling": -4.12}, "above_the_valence_band_eV": {"HSE06": 1.45, "screened hybrid": 1.7, "r²SCAN+rVV10": 1.26, "rev-vdW-DF2": 1.33, "r²SCAN+rVV10 with spin–orbit coupling": 1.14}, "below_the_conduction_band_eV": {"HSE06": 0.03, "screened hybrid": 0.26, "r²SCAN+rVV10": -0.14, "rev-vdW-DF2": -0.24, "r²SCAN+rVV10 with spin–orbit coupling": -0.18}}], "agreement_of_the_methods": "HSE06, r²SCAN+rVV10 and rev-vdW-DF2 agree on the sign of the formation energy from the elements, and span 0.30 eV, or 8% of the largest. HSE06, screened hybrid, r²SCAN+rVV10 and rev-vdW-DF2 agree on its charge at mid-gap. From the vacuum, the 4 functionals' (0/-1) levels span 0.06 eV, or 4% of HSE06's gap.", "states": [{"charge": 0, "method": "HSE06", "net_spin_μB": 0, "structure": "A site of Se is empty, and around it W–W is 3.22 Å, against 3.42 Å in the perfect sheet.", "one_electron_levels_in_the_gap_eV": {"HSE06": [], "r²SCAN+rVV10 with spin–orbit coupling": ["0.91 (×2): empty"]}, "nearest_atoms": ["W 0.00 -1.86 -0.09", "W -1.61 0.93 -0.09", "W 1.61 0.93 -0.09", "Se -1.66 2.87 1.57", "Se 1.66 -2.87 1.57", "Se 3.31 0.00 1.57", "Se 1.66 2.87 1.57", "Se -3.31 0.00 1.57", "Se -1.66 -2.87 1.57", "Se 0.00 0.00 -1.77"]}, {"charge": -1, "method": "HSE06", "net_spin_μB": 1, "structure": "A site of Se is empty, and around it W–W is 3.25 (×2) and 3.44 Å, against 3.42 Å in the perfect sheet.", "largest_moments_μB": ["W 0.66", "W 0.65", "W -0.32", "W -0.12"], "one_electron_levels_in_the_gap_eV": {"HSE06": ["0.70: up, filled, 73% on W, 26% on Se", "0.03: down, filled, 71% on W, 29% on Se", "0.13: down, filled, 69% on W, 31% on Se"], "r²SCAN+rVV10 with spin–orbit coupling": ["0.66: filled"]}, "charge_correction_eV": 0.69, "nearest_atoms": ["W 1.60 0.92 -0.07", "W 0.07 -1.94 -0.13", "W -1.66 1.03 -0.13", "Se 1.64 2.87 1.57", "Se 3.31 -0.02 1.57", "Se -1.63 -2.88 1.55", "Se -3.31 0.03 1.55", "Se -1.67 2.91 1.57", "Se 1.69 -2.90 1.57", "Se -0.02 -0.01 -1.75"]}], "run_times": ["r²SCAN+rVV10 single point in our DFT code (48 atoms): 34 s on 4 vCPUs (Intel Xeon).", "r²SCAN+rVV10 rough relaxations of the search, up to eight in turn, in our DFT code, 20 runs (47 atoms): 36 to 2,355 s each on 4 vCPUs (AMD EPYC, Intel Xeon).", "relaxations with a learned potential, and not DFT (47 atoms): 11 s on one shared H100.", "relaxations with the learned potential PET-MAD, and not DFT (47 atoms): 61 s on 16 vCPUs (Intel Xeon).", "r²SCAN+rVV10 single point in our DFT code, 4 runs (107 to 108 atoms): 76 to 129 s each on 16 vCPUs (AMD EPYC, Intel Xeon, Intel Xeon 6975P-C).", "r²SCAN+rVV10 relaxation in our DFT code, 12 runs (107 atoms): 51 to 1,219 s each on 16 vCPUs (AMD EPYC, AMD EPYC 9755, Intel Xeon).", "HSE06 single point in our DFT code (108 atoms): 291 s on 16 vCPUs (AMD EPYC 9755).", "HSE06 relaxation in our DFT code, 2 runs (107 atoms): 375 to 903 s each on 16 vCPUs (AMD EPYC 9755).", "HSE06 relaxation in our DFT code, 4 runs (107 atoms): 18 to 45 s each on one H100.", "HSE06 search for a lower electronic state in our DFT code, 4 runs (107 atoms): 44 to 139 s each on one H100.", "r²SCAN+rVV10 search for a lower electronic state in our DFT code, 2 runs (107 atoms): 334 to 931 s each on 16 vCPUs (AMD EPYC, AMD EPYC 9755).", "screened hybrid single point in our DFT code (108 atoms): 25 s on one H100.", "screened hybrid single point with a search for a lower electronic state in our DFT code, 3 runs (107 atoms): 52 to 137 s each on one H100.", "rev-vdW-DF2 single point in our DFT code (108 atoms): 64 s on 16 vCPUs (Intel Xeon).", "rev-vdW-DF2 relaxation with a search for a lower electronic state in our DFT code, 3 runs (107 atoms): 95 to 764 s each on 16 vCPUs (Intel Xeon).", "r²SCAN+rVV10 spin–orbit single point in our DFT code (108 atoms): 15 s on one H100.", "r²SCAN+rVV10 spin–orbit single point with a search for a lower electronic state in our DFT code, 2 runs (107 atoms): 23 to 53 s each on one H100."]}